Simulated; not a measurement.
{"what": "Decomposition of Al(N(CH3)2)2Br in the gas", "formula": "AlC4H12N2Br", "about": "The first step by which one uncharged molecule falls into two, in the gas, which competes with atomic layer deposition. Routes of several steps, chains of radicals, reactions between molecules and those on surfaces weren't searched, and any of them can be far faster. The molecule is a precursor, a co-reactant or a possible by-product of a cycle that deposits a conductor, and may never have been made. Formulas show which atoms are joined, and no multiple bonds.", "method": {"program": "The DFT code, in Gaussian basis sets, with all electrons and scalar relativity (X2C), but for the values that are marked as in plane waves.", "search": "The learned potential OrbMol-v2 searched each species' shapes, conformers and spins. It also ranked the breaking of every bond outside a ring, and the usual eliminations, in which an atom or group moves through a ring of up to six to another that then leaves. It sought the saddles of up to six with low products. DFT followed the loss of each ligand from a metal, and what the potential found likeliest of the rest. Retro-ene steps, those that break two bonds of a ring, and most within one alkyl group weren't searched.", "structures": "The lowest few forms of each low spin, and the saddles, were relaxed in PBE0-D3(BJ), which also gave the harmonic vibrations. That used x2c-TZVPPall on C and H, and the energies' basis on other atoms.", "energies": "Single points on those structures, each with a search for lower electronic states, in x2c-TZVPPall (quadruple zeta from K on) with added diffuse functions, and with no counterpoise correction. Open shells are unrestricted, and so is a singlet where that lowers it. Each species has the spin that is lowest in ωB97M-V, which is the main method, and a saddle has the molecule's. ωB97M(2) is a double hybrid, which can fail badly for a partly filled d shell.", "CCSD(T)": "On restricted Hartree–Fock orbitals, in x2c-TZVPPall, plus MP2's change on going to x2c-QZVPPall with added diffuse functions. Hf to Hg instead have cc-pwCVTZ-PP and cc-pwCVQZ-PP, with core potentials. The valence is correlated, with any shells just under it. It isn't extrapolated to a complete basis.", "plane_waves": "Four functionals that are used on metals' surfaces are shown for comparison, and enter no rate. They are PAW single points on the same structures and spins, with 10 Å or more between periodic images, and cutoffs centred on 510 or 570 eV. RPBE has no dispersion, and optB88-vdW is close kin to rev-vdW-DF2, so their agreement shows little.", "thermal_terms": "An ideal gas of rigid rotors with unscaled harmonic vibrations, in one conformer. The entropy of modes under about 100 cm⁻¹ is damped by Grimme's formula. All the methods share these terms, and the spin–orbit shift.", "charges_and_bond_orders": "Intrinsic charges come from the DFT code's own form of intrinsic atomic orbitals, and bond orders are Wiberg–Mayer indices in similar orbitals.", "rates": "A channel with a saddle has transition-state theory's rate, with no tunnelling. One without is a rough ceiling, as no path was calculated: the equilibrium constant, times the rate at which its products would rejoin at every collision of hard spheres 5 Å across. That ceiling and kT/h cap every channel. A barrier to rejoining, a change of spin or the need to line up can make the real rate lower by powers of ten. Each is then slowed to 100 Pa of N2 by Lindemann and Hinshelwood's formula, with strong collisions and harmonic states. They're forward rates alone, and an error of 10 kJ/mol changes one 8-fold at 300 °C. The shared entropies' error can be tenfold too, and isn't in the spread."}, "check_against_measurements": "A check on 9 measured activation energies (of β-hydride elimination from alkyls of B, Al and Ga, and of the decay of SiH4, Si2H6 and GeH4) missed its marks, as only 5 gave a saddle in PBE0. With ωB97M-V added for such saddles, 9 of the same cases give one, and ωB97M-V is off by a mean of 10 kJ/mol (6.3%), and most on Si2H6, whose saddle lies under its products. Its changes between like molecules are 83% off, and too few are clear for a verdict. On 36 measured main-group bond enthalpies (nearly all to H, halogens or alkyls, and none of them to Ga or In), ωB97M-V is off by a mean of 10 kJ/mol (3.1%), and passes the marks that were set beforehand. Those had too few cases like this molecule's fastest channel to check it. Against 5 measured rates of silanes' and aluminium alkyls' eliminations at high pressure, the rates were off by a mean factor of 18.1 in ωB97M-V, 19.8 in PBE0-D3(BJ) and 86.0 in r²SCAN-D4. As free-energy barriers, in ωB97M-V, 8 differences between them of over 0.2 eV (0.68 on average) were 29% off, and 100% had the right sign. So ωB97M-V missed our pass mark (tenfold, with differences under 50% off and 85% right in sign). No transition metal's rate was checked, nor the slowing at low pressure.", "searched": {"starts_of_the_molecule": 36, "channels_ranked_by_the_learned_potential": 9, "saddles_sought": 4, "saddles_that_it_found": 4}, "channels": [{"reaction": "Al(N(CH3)2)2Br → AlH(N(CH3)2)Br + CH3NCH2", "how": "H moves from C to Al through a ring of 4 atoms, and the bond between that Al and N breaks", "products_less_the_molecule": {"enthalpy_at_298_K_kJ_per_mol": {"ωB97M-V": 166.2, "PBE0-D3(BJ)": 174.7, "r²SCAN-D4": 169.6, "ωB97M(2)": 165.3, "CCSD(T)": 164.4}, "agreement": "They agree on its sign, and span 10 kJ/mol, or 6% of ωB97M-V's.", "the_same_in_plane_waves": {"rev-vdW-DF2": 152.1, "r²SCAN+rVV10": 172.1, "optB88-vdW": 152.5, "RPBE": 119.7}, "PBE0-D3(BJ)_entropy_at_298_K_and_1_bar_J_per_mol_K": 172}, "saddle": {"notes": "It's the lowest of 24 tries with the learned potential, refined in PBE0-D3(BJ). Only the potential's own saddle, which lies close by, was followed downhill to both sides.", "over_the_molecule": {"enthalpy_at_298_K_kJ_per_mol": {"ωB97M-V": 175.8, "PBE0-D3(BJ)": 168.6, "r²SCAN-D4": 159.3, "ωB97M(2)": 180.0, "CCSD(T)": 179.2}, "agreement": "They agree on its sign, and span 21 kJ/mol, or 12% of ωB97M-V's.", "the_same_in_plane_waves": {"rev-vdW-DF2": 152.6, "r²SCAN+rVV10": 158.6, "optB88-vdW": 152.8, "RPBE": 152.1}, "PBE0-D3(BJ)_entropy_at_298_K_and_1_bar_J_per_mol_K": 11}, "in_PBE0-D3(BJ)": {"imaginary_wavenumber_cm⁻¹": 547, "breaking": [{"bond": "C–H", "length_Å": 1.811, "PBE0_order": 0.26}, {"bond": "Al–N", "length_Å": 1.95, "PBE0_order": 0.46}], "forming": [{"bond": "Al–H", "length_Å": 1.693, "PBE0_order": 0.5}], "atoms_Å": "Al 0.000 0.000 0.000; Br 0.021 -1.666 1.553; C -2.146 1.777 -0.582; H -3.128 1.597 -0.120; H -2.324 2.360 -1.498; H -1.567 2.404 0.100; N -1.446 0.553 -0.868; C -2.160 -0.298 -1.785; H -2.325 0.199 -2.752; H -3.147 -0.591 -1.397; H -1.603 -1.218 -1.983; C 1.732 1.373 2.000; H 1.116 0.841 2.723; H 1.927 2.375 2.387; H 2.686 0.843 1.906; N 1.034 1.484 0.729; C 1.747 1.351 -0.371; H 1.341 -0.303 -0.988; H 2.831 1.219 -0.347; H 1.325 1.699 -1.309"}}, "forward_rate_at_300_°C": {"log10_per_s_in_100_Pa_of_N2": {"ωB97M-V": -2.5, "PBE0-D3(BJ)": -1.9, "r²SCAN-D4": -1.0, "ωB97M(2)": -2.9, "CCSD(T)": -2.8}, "in_ωB97M-V": {"at_high_pressure": {"log10_per_s": -2.5, "Arrhenius_energy_kJ_per_mol": 178, "log10_of_the_prefactor_per_s": 13.7}, "log10_of_the_share_of_10_Pa_of_this_reactant_that_this_step_alone_would_split_at_equilibrium": -1.0}}}, {"reaction": "Al(N(CH3)2)2Br → Al(N(CH3)2)(CH3N)Br + CH3", "how": "a covalent bond breaks", "products_less_the_molecule": {"enthalpy_at_298_K_kJ_per_mol": {"ωB97M-V": 363.6, "PBE0-D3(BJ)": 353.8, "r²SCAN-D4": 325.9, "ωB97M(2)": 371.5, "CCSD(T)": 364.6}, "agreement": "They agree on its sign, and span 46 kJ/mol, or 13% of ωB97M-V's.", "the_same_in_plane_waves": {"rev-vdW-DF2": 356.0, "r²SCAN+rVV10": 328.4, "optB88-vdW": 347.2, "RPBE": 310.4}, "PBE0-D3(BJ)_entropy_at_298_K_and_1_bar_J_per_mol_K": 192}, "ceiling_on_the_forward_rate_at_300_°C": {"log10_per_s_in_100_Pa_of_N2": {"ωB97M-V": -13.2, "PBE0-D3(BJ)": -12.3, "r²SCAN-D4": -9.7, "ωB97M(2)": -13.9, "CCSD(T)": -13.3}, "in_ωB97M-V": {"at_high_pressure": {"log10_per_s": -13.2, "Arrhenius_energy_kJ_per_mol": 362, "log10_of_the_prefactor_per_s": 19.8}, "log10_of_the_share_of_10_Pa_of_this_reactant_that_this_step_alone_would_split_at_equilibrium": -9.6}}}, {"reaction": "Al(N(CH3)2)2Br → Al(N(CH3)2)Br + N(CH3)2", "how": "a ligand leaves the metal", "products_less_the_molecule": {"enthalpy_at_298_K_kJ_per_mol": {"ωB97M-V": 385.0, "PBE0-D3(BJ)": 354.4, "r²SCAN-D4": 343.8, "ωB97M(2)": 381.3, "CCSD(T)": 382.3}, "agreement": "They agree on its sign, and span 41 kJ/mol, or 11% of ωB97M-V's.", "the_same_in_plane_waves": {"rev-vdW-DF2": 348.4, "r²SCAN+rVV10": 345.7, "optB88-vdW": 349.9, "RPBE": 305.1}, "PBE0-D3(BJ)_entropy_at_298_K_and_1_bar_J_per_mol_K": 193}, "ceiling_on_the_forward_rate_at_300_°C": {"log10_per_s_in_100_Pa_of_N2": {"ωB97M-V": -15.1, "PBE0-D3(BJ)": -12.4, "r²SCAN-D4": -11.4, "ωB97M(2)": -14.8, "CCSD(T)": -14.9}, "in_ωB97M-V": {"at_high_pressure": {"log10_per_s": -15.1, "Arrhenius_energy_kJ_per_mol": 383, "log10_of_the_prefactor_per_s": 19.8}, "log10_of_the_share_of_10_Pa_of_this_reactant_that_this_step_alone_would_split_at_equilibrium": -10.5}}}, {"reaction": "Al(N(CH3)2)2Br → Al(N(CH3)2)2 + Br", "how": "a ligand leaves the metal", "products_less_the_molecule": {"enthalpy_at_298_K_kJ_per_mol": {"ωB97M-V": 443.6, "PBE0-D3(BJ)": 429.4, "r²SCAN-D4": 429.6, "ωB97M(2)": 441.2, "CCSD(T)": 440.7}, "agreement": "They agree on its sign, and span 14 kJ/mol, or 3% of ωB97M-V's.", "the_same_in_plane_waves": {"rev-vdW-DF2": 417.4, "r²SCAN+rVV10": 431.8, "optB88-vdW": 417.3, "RPBE": 391.0}, "spin–orbit_shift_within_those_kJ_per_mol (only degenerate radicals' and atoms' first-order lowering)": -15.4, "PBE0-D3(BJ)_entropy_at_298_K_and_1_bar_J_per_mol_K": 137}, "ceiling_on_the_forward_rate_at_300_°C": {"log10_per_s_in_100_Pa_of_N2": {"ωB97M-V": -23.5, "PBE0-D3(BJ)": -22.2, "r²SCAN-D4": -22.2, "ωB97M(2)": -23.3, "CCSD(T)": -23.2}, "in_ωB97M-V": {"at_high_pressure": {"log10_per_s": -23.5, "Arrhenius_energy_kJ_per_mol": 443, "log10_of_the_prefactor_per_s": 16.9}, "log10_of_the_share_of_10_Pa_of_this_reactant_that_this_step_alone_would_split_at_equilibrium": -14.6}}}], "these_channels_together": {"conditions": "10 Pa of the vapour in 100 Pa of N2. In ωB97M-V at 300 °C the fastest is Al(N(CH3)2)2Br → AlH(N(CH3)2)Br + CH3NCH2, which has the rate of its saddle. It's for single molecules, with no oligomer counted.", "fastest_of_them_at_300_°C": "the same in every method", "log10_of_the_forward_rate_per_s": {"100 °C": {"ωB97M-V": -11.2, "PBE0-D3(BJ)": -10.2, "r²SCAN-D4": -8.9, "ωB97M(2)": -11.8, "CCSD(T)": -11.7}, "200 °C": {"ωB97M-V": -5.9, "PBE0-D3(BJ)": -5.2, "r²SCAN-D4": -4.1, "ωB97M(2)": -6.4, "CCSD(T)": -6.3}, "300 °C": {"ωB97M-V": -2.5, "PBE0-D3(BJ)": -1.9, "r²SCAN-D4": -1.0, "ωB97M(2)": -2.9, "CCSD(T)": -2.8}, "400 °C": {"ωB97M-V": -0.1, "PBE0-D3(BJ)": 0.4, "r²SCAN-D4": 1.2, "ωB97M(2)": -0.4, "CCSD(T)": -0.4}}, "spread_across_methods_in_powers_of_ten": {"100 °C": 2.9, "200 °C": 2.3, "300 °C": 1.9, "400 °C": 1.6}, "°C_at_which_the_forward_rate_reaches_0.01_per_s": {"ωB97M-V": 320, "PBE0-D3(BJ)": 295, "r²SCAN-D4": 265, "ωB97M(2)": 335, "CCSD(T)": 330}, "°C_at_which_Al(N(CH3)2)2Br → AlH(N(CH3)2)Br + CH3NCH2_alone_would_split_1%_of_10_Pa_of_its_reactant_at_equilibrium": {"ωB97M-V": 235, "PBE0-D3(BJ)": 260, "r²SCAN-D4": 245, "ωB97M(2)": 230, "CCSD(T)": 225}}, "species": [{"species": "Al(N(CH3)2)2Br", "spin_in_ωB97M-V": "singlet", "in_PBE0-D3(BJ)": {"ligands": [{"ligand": "Br", "count": 1, "distances_Å": {"Al–Br": [2.26]}, "summed_bond_order": 0.97, "intrinsic_charge_e": -0.33}, {"ligand": "N(CH3)2", "count": 2, "distances_Å": {"Al–N": [1.766]}, "summed_bond_order": 0.88, "intrinsic_charge_e": -0.37}], "centre's_charge_e": {"intrinsic": 1.07, "Bader": 2.39}, "dipole_moment_D": 2.15, "highest_filled_level_eV": -6.24, "orbital_gap_eV": 5.72, "zero_point_energy_kJ_per_mol": 436.8, "entropy_at_298_K_J_per_mol_K": 451, "atoms_Å": "Al 0.000 0.000 0.000; Br -0.186 -1.934 1.156; C -1.527 1.721 -1.669; H -2.562 2.028 -1.469; H -1.376 1.778 -2.756; H -0.873 2.459 -1.201; N -1.272 0.396 -1.159; C -2.202 -0.576 -1.684; H -2.124 -0.657 -2.777; H -3.240 -0.302 -1.450; H -2.016 -1.563 -1.260; C 2.233 0.888 1.493; H 1.873 0.084 2.135; H 2.240 1.815 2.083; H 3.275 0.662 1.227; N 1.408 1.018 0.315; C 1.893 2.044 -0.575; H 1.313 2.075 -1.499; H 2.940 1.863 -0.852; H 1.848 3.042 -0.115"}}, {"species": "Al(N(CH3)2)Br", "spin_in_ωB97M-V": "doublet", "in_PBE0-D3(BJ)": {"ligands": [{"ligand": "Br", "count": 1, "distances_Å": {"Al–Br": [2.28]}, "summed_bond_order": 1.03, "intrinsic_charge_e": -0.32}, {"ligand": "N(CH3)2", "count": 1, "distances_Å": {"Al–N": [1.774]}, "summed_bond_order": 0.96, "intrinsic_charge_e": -0.35}], "centre's_charge_e": {"intrinsic": 0.66, "Bader": 1.58}, "atoms_Å": "Al 0.000 0.000 0.000; Br 0.934 -0.228 2.067; C -0.089 1.671 -2.274; H -0.646 2.616 -2.316; H -0.770 0.871 -2.573; H 0.711 1.727 -3.024; N 0.442 1.429 -0.953; C 1.350 2.467 -0.523; H 2.207 2.552 -1.205; H 1.734 2.258 0.476; H 0.852 3.445 -0.497"}}, {"species": "N(CH3)2", "spin_in_ωB97M-V": "doublet", "in_PBE0-D3(BJ)": {"bond_lengths_Å": {"C–H": [1.09, 1.1], "C–N": [1.43]}, "atoms_Å": "C 0.000 0.000 0.000; H 0.303 0.885 -0.580; H 0.842 -0.690 0.051; H -0.813 -0.475 -0.570; N -0.434 0.366 1.310; C -1.540 1.269 1.267; H -2.394 0.826 0.733; H -1.858 1.538 2.274; H -1.280 2.189 0.720"}}, {"species": "Al(N(CH3)2)2", "spin_in_ωB97M-V": "doublet", "in_PBE0-D3(BJ)": {"ligands": [{"ligand": "N(CH3)2", "count": 2, "distances_Å": {"Al–N": [1.789]}, "summed_bond_order": 0.92, "intrinsic_charge_e": -0.38}], "centre's_charge_e": {"intrinsic": 0.76, "Bader": 1.62}, "atoms_Å": "Al 0.000 0.000 0.000; C -2.185 -0.463 -1.759; H -2.113 -0.513 -2.854; H -3.220 -0.185 -1.514; H -2.012 -1.470 -1.371; N -1.235 0.470 -1.205; C -1.472 1.820 -1.657; H -2.498 2.143 -1.433; H -1.332 1.917 -2.744; H -0.792 2.521 -1.170; C 1.991 1.905 -0.791; H 1.403 1.859 -1.709; H 3.024 1.626 -1.045; H 2.013 2.952 -0.457; N 1.445 1.031 0.218; C 2.261 0.995 1.407; H 1.851 0.295 2.139; H 2.320 1.981 1.888; H 3.290 0.679 1.185"}}, {"species": "Br", "spin_in_ωB97M-V": "doublet"}, {"species": "Al(N(CH3)2)(CH3N)Br", "spin_in_ωB97M-V": "doublet", "in_PBE0-D3(BJ)": {"ligands": [{"ligand": "Br", "count": 1, "distances_Å": {"Al–Br": [2.253]}, "summed_bond_order": 0.98, "intrinsic_charge_e": -0.32}, {"ligand": "CH3N", "count": 1, "distances_Å": {"Al–N": [1.756]}, "summed_bond_order": 0.92, "intrinsic_charge_e": -0.38}, {"ligand": "N(CH3)2", "count": 1, "distances_Å": {"Al–N": [1.76]}, "summed_bond_order": 0.88, "intrinsic_charge_e": -0.38}], "centre's_charge_e": {"intrinsic": 1.08, "Bader": 2.4}, "atoms_Å": "Al 0.000 0.000 0.000; Br -1.456 -0.203 -1.707; C 1.980 2.301 -0.339; H 3.074 2.273 -0.399; H 1.625 2.752 -1.282; H 1.675 3.004 0.448; N 1.401 1.035 -0.224; C -1.268 -1.921 1.676; H -1.849 -1.657 2.570; H -0.882 -2.938 1.825; H -1.953 -1.944 0.827; N -0.199 -0.982 1.447; C 0.739 -0.922 2.543; H 1.545 -0.216 2.329; H 1.197 -1.902 2.733; H 0.252 -0.601 3.474"}}, {"species": "CH3", "spin_in_ωB97M-V": "doublet", "in_PBE0-D3(BJ)": {"bond_lengths_Å": {"C–H": [1.08]}, "atoms_Å": "C 0.000 0.000 0.000; H 0.208 0.568 0.894; H -0.318 -1.029 0.076; H 0.110 0.460 -0.970"}}, {"species": "AlH(N(CH3)2)Br", "spin_in_ωB97M-V": "singlet", "in_PBE0-D3(BJ)": {"ligands": [{"ligand": "Br", "count": 1, "distances_Å": {"Al–Br": [2.256]}, "summed_bond_order": 1.0, "intrinsic_charge_e": -0.32}, {"ligand": "N(CH3)2", "count": 1, "distances_Å": {"Al–N": [1.761]}, "summed_bond_order": 0.94, "intrinsic_charge_e": -0.35}, {"ligand": "H", "count": 1, "distances_Å": {"Al–H": [1.57]}, "summed_bond_order": 0.9, "intrinsic_charge_e": -0.22}], "centre's_charge_e": {"intrinsic": 0.9, "Bader": 2.3}, "atoms_Å": "Al 0.000 0.000 0.000; Br -1.707 -1.050 1.037; C 2.314 1.531 0.403; H 2.307 2.597 0.665; H 3.269 1.114 0.748; H 2.291 1.455 -0.686; N 1.192 0.836 0.991; C 1.184 0.917 2.432; H 0.325 0.387 2.845; H 2.093 0.476 2.861; H 1.134 1.960 2.772; H 0.129 -0.012 -1.565"}}, {"species": "CH3NCH2", "spin_in_ωB97M-V": "singlet", "in_PBE0-D3(BJ)": {"bond_lengths_Å": {"C–H": [1.09, 1.1], "C–N": [1.26, 1.44]}, "atoms_Å": "C 0.000 0.000 0.000; H 0.490 0.944 -0.275; H -1.029 0.052 0.350; N 0.572 -1.117 -0.072; C 1.933 -1.149 -0.540; H 2.561 -1.608 0.227; H 1.991 -1.792 -1.421; H 2.336 -0.158 -0.790"}}], "relaxed_again_in_plane_waves": {"method": "From the same search, relaxed in rev-vdW-DF2 with the spin held, and with vibrations by finite differences. Its entropy is harmonic, at 1 bar, with softer modes raised to 50 cm⁻¹.", "species": [{"species": "Al(N(CH3)2)2Br", "in_rev-vdW-DF2": {"spin": "singlet", "entropy_at_298_K_J_per_mol_K": 460, "wavenumbers_cm⁻¹_(imaginary_as_negative)": "55 57 104 112 116 178 187 230 234 236 247 276 294 301 379 428 609 696 986 989 1057 1058 1083 1083 1128 1130 1152 1159 1264 1274 1398 1402 1421 1426 1427 1431 1434 1442 1454 1455 1474 1474 2865 2866 2870 2874 2893 2894 2904 2906 3004 3011 3011 3013"}}]}, "run_times": ["search over shapes, conformers and spins, with the learned potential OrbMol-v2, 8 runs (4 to 20 atoms): 14 to 97 s each on 4 vCPUs (AMD EPYC, Intel Xeon).", "rev-vdW-DF2 relaxations and vibrations in plane waves, in the DFT code (20 atoms): 2,052 s on 8 vCPUs (AMD EPYC).", "single points in four functionals in plane waves, in the DFT code, in which at least one calculation stopped for want of memory, 3 runs (20 atoms): 59 to 86 s each on 8 vCPUs (AMD EPYC).", "single points in four functionals in plane waves, in the DFT code, 3 runs (20 atoms): 62 to 104 s each on 16 vCPUs (AMD EPYC).", "PBE0-D3(BJ) relaxations and vibrations, in the DFT code, 3 runs (16 to 20 atoms): 141 to 474 s each on 8 vCPUs (AMD EPYC).", "single points in four functionals, with PBE0's charges and bond orders, in the DFT code, 4 runs (16 to 20 atoms): 71 to 172 s each on 8 vCPUs (AMD EPYC).", "survey of the ways to fall apart, with the learned potential OrbMol-v2 (20 atoms): 45 s on 4 vCPUs (AMD EPYC).", "CCSD(T) in a triple-zeta basis, and MP2 in a quadruple-zeta one, in the DFT code, 3 runs (16 to 20 atoms): 259 to 1,005 s each on 32 vCPUs (AMD EPYC).", "PBE0-D3(BJ) relaxations and vibrations, in the DFT code, 6 runs (1 to 12 atoms): 6 to 228 s each on 4 vCPUs (AMD EPYC).", "single points in four functionals, with PBE0's charges and bond orders, in the DFT code, 6 runs (1 to 12 atoms): 5 to 95 s each on 4 vCPUs (AMD EPYC).", "CCSD(T) in a triple-zeta basis, and MP2 in a quadruple-zeta one, in the DFT code, 3 runs (11 to 19 atoms): 52 to 1,354 s each on 16 vCPUs (AMD EPYC).", "single points in four functionals in plane waves, in the DFT code, 8 runs (1 to 19 atoms): 67 to 298 s each on 8 vCPUs (AMD EPYC).", "CCSD(T) in a triple-zeta basis, and MP2 in a quadruple-zeta one, in the DFT code, 2 runs (8 to 9 atoms): 12 to 25 s each on 8 vCPUs (AMD EPYC).", "CCSD(T) in a triple-zeta basis, and MP2 in a quadruple-zeta one, in the DFT code, 2 runs (1 to 4 atoms): 4 s each on 4 vCPUs (AMD EPYC).", "CCSD(T) in a triple-zeta basis, and MP2 in a quadruple-zeta one, in the DFT code, in which at least one calculation stopped for want of memory (16 atoms): 128 s on 16 vCPUs (AMD EPYC).", "search for a saddle point, with the learned potential OrbMol-v2, 4 runs (20 atoms): 239 to 348 s each on 4 vCPUs (AMD EPYC).", "PBE0-D3(BJ) saddle search and vibrations, in the DFT code (20 atoms): 232 s on 8 vCPUs (AMD EPYC)."]}